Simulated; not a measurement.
{"formula": "TiFeNiPt", "space_group": "Pmmm", "property": "magnetic ground state among collinear orders", "method": {"name": "r²SCAN", "program": "dft", "known_error": "On metals of V to Ni other than oxides and halides in our tests, it told rightly whether a magnet has a net moment or is an antiferromagnet in 82 of 96, made strong magnets' net moments 14% too large on average, and gave moments to 13 of 22 that have no magnetic order. Its competing phases and elements may have used any of our builds. Put on one zero, their energies agreed within 0.13 meV per atom in nine of ten, but about one magnetic run in fifty ended in another state."}, "notes": ["The moments are spins alone, and a site's is that within a sphere whose radius is about 0.4 of its atom's shortest bond.", "The values with spin–orbit coupling rest on a further run, with no atom moved and the spins started along c. All the others leave it out.", "Moments that are too large can reverse the polarisation's sign, as they do in iron.", "r²SCAN puts the magnetic metals Cr, Fe and Co too low in energy beside many of their compounds, so one that has been made can seem unstable, most of all where that element is among its competing phases.", "In our tests r²SCAN made most magnetic metals' net moments too large, a few by over half. A weak moment can be several times too large, and even a large one may not be real."], "caution": "Some of these results are doubtful; see the notes after them.", "structure": {"cell": {"a": 3.702, "b": 3.727, "c": 3.797}, "sites": [["Ti", "1a", 0, 0, 0], ["Fe", "1f", 0.5, 0.5, 0], ["Ni", "1d", 0.5, 0, 0.5], ["Pt", "1g", 0, 0.5, 0.5]], "relaxed_in": "r²SCAN", "starting_structure": "a calculated one from the Alexandria database"}, "values": {"magnetic_order": "ferrimagnetic", "kind_of_order_is_decided_in_this_method": true, "net_moment_μB_per_formula_unit": 1.88, "magnetisation_T": 0.42, "site_moments_μB": {"Ti": -0.72, "Fe": 2.6, "Ni": 0.29, "Pt": 0.11}, "spin_polarisation_at_fermi_level_percent": -81, "with_spin_orbit": {"sizes_of_spin_moments_μB": {"Ti": 0.7, "Fe": 2.6, "Ni": 0.28}, "net_spin_moment_μB_per_formula_unit": 1.89}, "without_it_on_the_same_k_points": {"sizes_of_spin_moments_μB": {"Ti": 0.71, "Fe": 2.6, "Ni": 0.29}, "net_spin_moment_μB_per_formula_unit": 1.88}, "list_of_orders": [{"order": "parallel spins on Fe with Ti opposed", "energy_meV_per_magnetic_atom": 0}, {"order": "spins opposed in none of the Fe–Fe pairs at 3.70 Å, none at 3.73 Å and half at 3.79 Å", "energy_meV_per_magnetic_atom": 82}, {"order": "spins opposed in none of the Fe–Fe pairs at 3.70 Å, none at 3.73 Å and all at 3.79 Å", "energy_meV_per_magnetic_atom": 148}, {"order": "spins opposed in all of the Fe–Fe pairs at 3.70 Å, none at 3.73 Å and none at 3.79 Å", "energy_meV_per_magnetic_atom": 216}]}, "ground_state": {"method": "r²SCAN", "program": "dft", "energy_above_hull_meV_per_atom": 30}, "notes_on_the_results": {"notes": ["By their coarse meshes of k-points, the list's energies can be several meV off.", "The polarisation is averaged over about 0.1 eV, and is negative since it favours the minority spin.", "This is the lowest state found from 11 collinear starts. The list's distances and energies, per Fe, are from rougher runs with fewer k-points, on the structure relaxed from parallel spins. With the two compared states relaxed and with the full k-points, the best other state of short period whose large spins aren't parallel (spins opposed in none of the pairs at 3.70 Å, none at 3.73 Å and all at 3.79 Å) lies 141 meV per Fe higher. An order that turns over less often, as with two layers up and two down, or unevenly, as with one spin in four, lies closer to parallel spins, at +82 meV per Fe in the rougher runs, but isn't counted as the best other state. The list leaves out further states, from +244 up."]}}